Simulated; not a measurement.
{"formula": "La5PSe4", "space_group": "I4/mmm", "property": "relaxed structure and formation energy", "method": {"name": "r²SCAN+rVV10", "program": "dft", "known_error": "On compounds with a large volume per atom in our tests, it missed measured formation enthalpies by 0.06 eV per atom and volumes by 1.7% on average. Its competing phases and elements may have used one too. Put on one zero, their energies agreed within 0.13 meV per atom in nine of ten, but about one magnetic run in fifty ended in another state."}, "notes": ["A learned potential took the relaxation's first steps, and DFT finished it. No distortion of lower symmetry was looked for, except any that an order of spins or orbitals brings, so the crystal may be unstable against one.", "The hull is built from a list of measured and predicted phases of these elements, in the same method. Most of those were relaxed by a learned potential and then loosely by DFT, which in a few left the potential's cell as it was.", "The states at the Fermi level are averaged over about 0.1 eV.", "A label such as La1 counts that element's sites, in the structure's order.", "The formation energy is relative to double hcp La, black P (measured enthalpies usually start from red P or else from white P, which lies higher) and trigonal Se.", "Our list of phases has no other structure of this formula, so none was compared."], "structure": {"cell": {"a": 4.293, "c": 30.365}, "sites": [["La", "2a", 0, 0, 0], ["La", "4e", 0, 0, 0.2014], ["La", "4e", 0, 0, 0.4033], ["P", "2b", 0, 0, 0.5], ["Se", "4e", 0, 0, 0.1006], ["Se", "4e", 0, 0, 0.3016]], "relaxed_in": "r²SCAN+rVV10", "before_relaxation": {"source": "a calculated one from the Alexandria database", "space_group": "I4/mmm", "cell": {"a": 4.305, "c": 30.477}, "sites": [["La", "2a", 0, 0, 0], ["La", "4e", 0, 0, 0.2014], ["La", "4e", 0, 0, 0.4039], ["P", "2b", 0, 0, 0.5], ["Se", "4e", 0, 0, 0.1006], ["Se", "4e", 0, 0, 0.3018]]}}, "values": {"formation_energy_eV_per_atom": -2.21, "energy_above_hull_meV_per_atom": 15, "cohesive_energy_eV_per_atom": 5.76, "band_gap_eV": 0.0, "states_at_fermi_level_per_eV_per_atom": 0.53, "unenhanced_sommerfeld_coefficient_mJ_per_K2_per_mol_of_atoms": 1.25, "density_g_per_cm3": 6.18, "volume_Å3_per_atom": 27.98, "magnetic_order": "none", "dimensions_of_bonding": 3, "is_polar": false, "nearest_neighbours_Å": {"La–P": 2.93, "La–Se": 3.04}, "neighbours": {"La1": "4 P at 3.04 Å and 2 Se at 3.05 Å [LaP₄Se₂ octahedron]", "La2": "6 Se (5 at 3.04 and 1 at 3.06 Å) [LaSe₆ octahedron]", "La3": "1 P at 2.93 Å and 5 Se (4 at 3.04 and 1 at 3.09 Å) [LaPSe₅ octahedron]", "P": "6 La (2 at 2.93 and 4 at 3.04 Å)", "Se1": "6 La (4 at 3.04, 1 at 3.05 and 1 at 3.06 Å)", "Se2": "6 La (5 at 3.04 and 1 at 3.09 Å)"}, "lowest_mixture_of_other_formulas": [{"formula": "La6PSe5", "space_group": "C2/m", "share_of_atoms": 0.8, "formation_energy_eV_per_atom": -2.236, "structure_is_from": "Alexandria"}, {"formula": "La3PSe2", "space_group": "C2/m", "share_of_atoms": 0.2, "formation_energy_eV_per_atom": -2.187, "structure_is_by_analogy": true}], "energy_above_that_mixture_meV_per_atom": 15}, "notes_on_the_results": {"notes": ["Through its 4 P and 2 Se, La1 shares edges with 12 La, and corners with 6 La (La–P/Se–La 180°). Through its 6 Se, La2 shares edges with 12 La, and corners with 6 La (La–Se–La 177 to 180°). Through its 1 P and 5 Se, La3 shares edges with 12 La, and corners with 6 La (La–P/Se–La 175 to 180°).", "The relaxed crystal is itself among the listed phases, one from Alexandria.", "No lower state came from starting with parallel or opposed spins."]}, "run_times": {"relaxation_and_ground_state": ["The learned potential PET-MAD, first guess at the structure, which DFT may not use (10 atoms): 12 s on 4 vCPUs (Intel Xeon).", "r²SCAN+rVV10 single point, 9 runs (10 atoms): from 13 s (128 k-points, light settings) to 34 s (128 k-points, spin-polarised, light settings) on 4 vCPUs (AMD EPYC), summing to 3.5 min.", "r²SCAN+rVV10 single point, 2 runs (20 atoms, 64 k-points, spin-polarised, light settings): 14 to 16 s each on 16 vCPUs (AMD EPYC).", "r²SCAN+rVV10 relaxation (10 atoms, 144 k-points, 4 steps): 12 s on 16 vCPUs (AMD EPYC).", "r²SCAN+rVV10 single point with band energies (10 atoms, 243 k-points, bands at 91 k-points): 18 s on 16 vCPUs (AMD EPYC).", "Together these used 31 vCPU-minutes."]}}